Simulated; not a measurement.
{"material": "amorphous Ti₀.₆Zr₀.₄O₂ on monolayer MoTe₂", "family": "amorphous insulators on monolayer channels", "design": {"channel": "MoTe2", "host": "Ti", "guest": "Zr", "share": 0.4, "nitrogen": 0}, "what": "one cell of amorphous Ti₀.₆Zr₀.₄O₂", "formula": "Ti21Zr14O70", "method": "Quenched from the melt with the learned potential PET-MAD, which also gave the vibrations, and relaxed with its cell in r²SCAN (our DFT code). The gap with vibrations is from one snapshot, so its difference from the gap at rest is noisy. A gap is at Γ. It passes over one filled level for every 20 anions, and up to as many empty ones that are spread over fewer than ten atoms. The optical permittivity is from r²SCAN in VASP.", "check_against_measurements": {"summary": "This method failed its check, against 20 barriers for holes by photoemission on MoS₂ and WS₂ of one or more layers. A change of insulator was 1.31 eV off (root mean square), where 0.5 was allowed and predicting no change gives 1.28. The values were 1.0 eV off, and the worst, one each of TiO₂ and ZnO, 2.5 eV. Three changes of channel on silica were 0.95 eV off, against 0.57. Six conduction edges by internal photoemission were from 0.4 eV too low to 1.4 eV too high. These figures are from before hydrogen was tethered to the anions in the melt. The channel's gap, which the barrier for electrons subtracts, is unchecked, as are the density, the permittivity and the bonds.", "properties": {}}, "caveats": ["By our own rule, a cell is partly crystallised if its cations' strongest Bragg peak is over half a perfect crystal's. Glassy ones have 0.15 to 0.4 of it, and some lie between.", "The hybrid's gaps of these glasses can miss those of real films by about 2 eV either way. Silica's is 9.9 eV against a measured 8.9 (Afanas'ev and Stesmans, 2000)."], "quench_ps": 13.8, "partly_crystallised": false, "density_g_cm3": 3.818, "optical_permittivity_zz": 4.374, "gap_ev": {"r2scan": 3.644, "hse06": 4.759, "dielectric_dependent_pbe0": 5.317, "dielectric_dependent_pbe0_with_vibrations": 4.973}, "cations": {"Ti": {"anions_around": 5.095, "median_bond_angstrom": 1.894}, "Zr": {"anions_around": 6.286, "median_bond_angstrom": 2.112}}, "largest_force_left_ev_angstrom": 0.036, "structure_from_learned_potential": {"lattice_angstrom": [[11.4, 0.0, 0.0], [0.0, 11.4, 0.0], [0.0, 0.0, 11.4]], "sites_fractional": [["Ti", 0.4994, 0.7499, 0.4444], ["O", 0.7329, 0.8922, 0.6844], ["O", 0.7443, 0.1253, 0.0449], ["Ti", 0.4098, 0.2006, 0.3857], ["O", 0.152, 0.9784, 0.185], ["O", 0.8695, 0.3535, 0.2358], ["O", 0.8913, 0.294, 0.7328], ["O", 0.0055, 0.8679, 0.6312], ["O", 0.6186, 0.8551, 0.4808], ["O", 0.0607, 0.2294, 0.1383], ["O", 0.5358, 0.4857, 0.7713], ["O", 0.925, 0.2904, 0.4719], ["O", 0.3295, 0.06, 0.3216], ["O", 0.182, 0.4113, 0.4806], ["Zr", 0.5555, 0.6442, 0.8824], ["Ti", 0.8844, 0.9132, 0.7307], ["Zr", 0.5454, 0.4924, 0.3232], ["O", 0.5227, 0.8342, 0.8241], ["Ti", 0.7969, 0.3119, 0.3684], ["Zr", 0.6929, 0.0081, 0.4109], ["O", 0.0536, 0.1463, 0.584], ["Ti", 0.4329, 0.8982, 0.9603], ["Ti", 0.1961, 0.7041, 0.9712], ["O", 0.4821, 0.2109, 0.2389], ["O", 0.8825, 0.0743, 0.735], ["O", 0.8316, 0.3214, 0.0011], ["O", 0.2295, 0.1691, 0.7522], ["Zr", 0.6348, 0.5013, 0.6189], ["O", 0.3106, 0.6766, 0.1348], ["O", 0.156, 0.8887, 0.4046], ["O", 0.4679, 0.1145, 0.6925], ["O", 0.5357, 0.1281, 0.4669], ["Ti", 0.3242, 0.4695, 0.4908], ["Ti", 0.3094, 0.0921, 0.6492], ["O", 0.2555, 0.944, 0.631], ["Zr", 0.2482, 0.5251, 0.2017], ["O", 0.0685, 0.1244, 0.3394], ["O", 0.9731, 0.4735, 0.8935], ["O", 0.0991, 0.5763, 0.275], ["Zr", 0.3971, 0.3053, 0.0975], ["Ti", 0.5865, 0.8184, 0.6746], ["O", 0.3035, 0.8154, 0.9348], ["Ti", 0.9058, 0.1846, 0.609], ["Ti", 0.9261, 0.4557, 0.7442], ["Zr", 0.0026, 0.9482, 0.0172], ["Zr", 0.6076, 0.1045, 0.1477], ["O", 0.7497, 0.1446, 0.5447], ["Ti", 0.1775, 0.5844, 0.6983], ["O", 0.4359, 0.3618, 0.4316], ["O", 0.2427, 0.396, 0.0732], ["Zr", 0.8211, 0.1881, 0.8791], ["Zr", 0.8862, 0.1932, 0.1391], ["Ti", 0.1224, 0.4175, 0.9515], ["Ti", 0.15, 0.8469, 0.564], ["O", 0.8589, 0.9687, 0.4176], ["O", 0.4208, 0.4482, 0.1984], ["O", 0.9061, 0.8816, 0.8834], ["O", 0.7953, 0.5138, 0.6785], ["O", 0.6537, 0.4458, 0.1966], ["O", 0.5492, 0.0188, 0.0007], ["O", 0.3883, 0.8122, 0.3407], ["O", 0.5886, 0.328, 0.6228], ["O", 0.9761, 0.7893, 0.2525], ["O", 0.0777, 0.782, 0.045], ["O", 0.5215, 0.7544, 0.0331], ["O", 0.2109, 0.4608, 0.8272], ["O", 0.3912, 0.3016, 0.8889], ["O", 0.5455, 0.5881, 0.4905], ["Zr", 0.9992, 0.9473, 0.3181], ["O", 0.1188, 0.2653, 0.9214], ["O", 0.3381, 0.5665, 0.3703], ["O", 0.2875, 0.1619, 0.0736], ["O", 0.9223, 0.0147, 0.1681], ["O", 0.6231, 0.9715, 0.2591], ["O", 0.2878, 0.181, 0.5137], ["O", 0.9437, 0.1142, 0.9681], ["O", 0.1388, 0.0078, 0.9298], ["O", 0.5479, 0.6691, 0.2792], ["O", 0.6821, 0.5654, 0.9617], ["O", 0.6617, 0.1647, 0.7894], ["O", 0.6918, 0.4173, 0.4299], ["O", 0.7464, 0.1715, 0.2883], ["O", 0.2488, 0.2686, 0.2999], ["Ti", 0.1767, 0.1544, 0.2053], ["Ti", 0.0174, 0.6613, 0.1684], ["O", 0.8819, 0.5937, 0.1333], ["O", 0.1279, 0.5703, 0.0523], ["O", 0.5494, 0.2462, 0.0275], ["O", 0.147, 0.6802, 0.822], ["Ti", 0.6047, 0.1795, 0.6205], ["O", 0.63, 0.6725, 0.7098], ["Ti", 0.2823, 0.9249, 0.2752], ["Ti", 0.4472, 0.752, 0.1762], ["Zr", 0.121, 0.2466, 0.453], ["Ti", 0.3811, 0.4488, 0.8145], ["O", 0.1914, 0.695, 0.5827], ["O", 0.3306, 0.5081, 0.6549], ["O", 0.3939, 0.5691, 0.9168], ["O", 0.4483, 0.7783, 0.5898], ["Ti", 0.2197, 0.1369, 0.9136], ["O", 0.3869, 0.9026, 0.1379], ["O", 0.3673, 0.037, 0.8842], ["Zr", 0.5068, 0.1505, 0.8813], ["Zr", 0.774, 0.4736, 0.0792], ["O", 0.0443, 0.5091, 0.657]]}, "structure_after_r2scan": {"lattice_angstrom": [[11.446, 0.145, -0.161], [0.145, 11.616, -0.001], [-0.161, -0.001, 11.134]], "sites_fractional": [["Ti", 0.4863, 0.7343, 0.455], ["O", 0.7318, 0.9017, 0.6634], ["O", 0.7482, 0.1231, 0.0372], ["Ti", 0.4088, 0.191, 0.3911], ["O", 0.1526, 0.9782, 0.1818], ["O", 0.8948, 0.3744, 0.2225], ["O", 0.8747, 0.2947, 0.7296], ["O", 0.0108, 0.8712, 0.6349], ["O", 0.6142, 0.8253, 0.484], ["O", 0.0689, 0.2319, 0.1482], ["O", 0.5277, 0.4895, 0.7711], ["O", 0.9106, 0.2913, 0.461], ["O", 0.3283, 0.0506, 0.3274], ["O", 0.1779, 0.4065, 0.4493], ["Zr", 0.5494, 0.6457, 0.8852], ["Ti", 0.8846, 0.9193, 0.7273], ["Zr", 0.5451, 0.491, 0.3309], ["O", 0.532, 0.8402, 0.8279], ["Ti", 0.7899, 0.3466, 0.3371], ["Zr", 0.6949, 0.979, 0.4478], ["O", 0.0424, 0.1601, 0.5904], ["Ti", 0.4352, 0.902, 0.9613], ["Ti", 0.2136, 0.7002, 0.9542], ["O", 0.4912, 0.201, 0.2519], ["O", 0.8826, 0.0757, 0.731], ["O", 0.8246, 0.3218, 0.9946], ["O", 0.2162, 0.1633, 0.7493], ["Zr", 0.6375, 0.4949, 0.6244], ["O", 0.3213, 0.6714, 0.1275], ["O", 0.15, 0.8807, 0.4024], ["O", 0.4547, 0.1395, 0.7006], ["O", 0.5264, 0.1105, 0.4831], ["Ti", 0.3205, 0.4549, 0.4841], ["Ti", 0.3046, 0.0937, 0.6486], ["O", 0.2579, 0.945, 0.6254], ["Zr", 0.249, 0.533, 0.2004], ["O", 0.0808, 0.1174, 0.3478], ["O", 0.9702, 0.4691, 0.9004], ["O", 0.108, 0.6169, 0.265], ["Zr", 0.3907, 0.2967, 0.1162], ["Ti", 0.5902, 0.8142, 0.677], ["O", 0.3139, 0.813, 0.9207], ["Ti", 0.8904, 0.1936, 0.6], ["Ti", 0.9255, 0.4488, 0.7461], ["Zr", 0.0019, 0.9459, 0.0293], ["Zr", 0.6233, 0.1087, 0.1557], ["O", 0.7414, 0.1314, 0.5489], ["Ti", 0.1695, 0.576, 0.6862], ["O", 0.4385, 0.3533, 0.4355], ["O", 0.2366, 0.3947, 0.0858], ["Zr", 0.819, 0.1799, 0.8764], ["Zr", 0.8942, 0.2067, 0.1325], ["Ti", 0.1239, 0.4151, 0.9541], ["Ti", 0.1526, 0.8439, 0.5673], ["O", 0.863, 0.9558, 0.4258], ["O", 0.43, 0.4475, 0.1939], ["O", 0.9006, 0.8903, 0.8844], ["O", 0.796, 0.519, 0.6927], ["O", 0.6824, 0.4446, 0.2207], ["O", 0.5452, 0.0194, 0.0142], ["O", 0.3817, 0.8028, 0.3439], ["O", 0.6046, 0.3237, 0.6341], ["O", 0.9726, 0.8246, 0.1953], ["O", 0.0967, 0.7853, 0.0221], ["O", 0.5249, 0.7561, 0.0367], ["O", 0.2083, 0.4592, 0.8278], ["O", 0.3925, 0.3099, 0.8962], ["O", 0.5293, 0.5783, 0.5024], ["Zr", 0.9974, 0.9518, 0.3183], ["O", 0.1195, 0.2664, 0.9219], ["O", 0.3409, 0.5598, 0.3698], ["O", 0.286, 0.1553, 0.0694], ["O", 0.9239, 0.0366, 0.1767], ["O", 0.6421, 0.9864, 0.2823], ["O", 0.2776, 0.1861, 0.5138], ["O", 0.9505, 0.1175, 0.9703], ["O", 0.1348, 0.002, 0.9322], ["O", 0.5459, 0.6616, 0.2861], ["O", 0.6698, 0.5588, 0.9734], ["O", 0.654, 0.1488, 0.7968], ["O", 0.6897, 0.4295, 0.4457], ["O", 0.7538, 0.2099, 0.2652], ["O", 0.2751, 0.2591, 0.2826], ["Ti", 0.1857, 0.1473, 0.206], ["Ti", 0.0249, 0.6782, 0.1409], ["O", 0.8917, 0.6035, 0.1138], ["O", 0.135, 0.5759, 0.043], ["O", 0.5448, 0.2425, 0.0423], ["O", 0.1481, 0.6768, 0.807], ["Ti", 0.5996, 0.1766, 0.6292], ["O", 0.6335, 0.6714, 0.7173], ["Ti", 0.2804, 0.9195, 0.2762], ["Ti", 0.4488, 0.749, 0.1779], ["Zr", 0.1037, 0.2478, 0.456], ["Ti", 0.3775, 0.45, 0.8173], ["O", 0.1856, 0.6896, 0.5736], ["O", 0.3181, 0.4948, 0.649], ["O", 0.384, 0.5804, 0.9111], ["O", 0.4448, 0.7765, 0.6026], ["Ti", 0.2101, 0.1281, 0.9126], ["O", 0.3833, 0.8974, 0.1395], ["O", 0.3656, 0.0369, 0.8822], ["Zr", 0.5011, 0.152, 0.8906], ["Zr", 0.7876, 0.4762, 0.0787], ["O", 0.0389, 0.4955, 0.6491]]}, "run_times": ["r²SCAN and HSE06 on the channel in our DFT code, 2 runs (3 to 12 atoms): 17 to 235 s each on 16 vCPUs (AMD EPYC, Intel Xeon).", "melt, quench and vibrations of the glass with PET-MAD, 6 runs (105 atoms): 2,243 to 2,755 s each on 4 vCPUs (AMD EPYC).", "r²SCAN relaxation of the glass in our DFT code, 6 runs (105 atoms): 144 to 437 s each on 16 vCPUs (AMD EPYC, Intel Xeon).", "levels of the glass in our DFT code, once with HSE06 and twice with dielectric-dependent PBE0, 6 runs (105 atoms): 324 to 544 s each on 16 vCPUs (AMD EPYC, Intel Xeon).", "melt and quench of the film with PET-MAD, 16 runs (153 atoms): 1,922 to 3,632 s each on 4 vCPUs (AMD EPYC, Intel Xeon).", "relaxation of the sheet on the film with PET-MAD and D3, 16 runs (189 atoms): 472 to 1,123 s each on 4 vCPUs (AMD EPYC).", "r²SCAN+rVV10 relaxation of the stack in our DFT code, 16 runs (189 atoms): 152 to 613 s each on 16 vCPUs (AMD EPYC, Intel Xeon)."]}